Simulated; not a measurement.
{"formula": "GeNb3O6", "space_group": "P6_3/mcm", "property": "surface energy and work function", "of": {"face": "(0 0 0 1)", "termination": "half a plane of Ge, with 3 O at 1.72 Å beneath it as cut"}, "method": {"name": "r²SCAN on a slab", "program": "dft", "known_error": "In our r²SCAN tests, work functions were 0.2 eV too low on average and up to 0.7 (37 faces of 16 crystals), and five elements' mean surface energies within 21% of measurement; compounds' are untested."}, "notes": ["The surface stress is rough: in our test on one face of a metal, it went from 0.8 to 1.9 N/m with the mesh and the thickness.", "The cut leaves half of one plane on each side, and a face that ends in a whole plane can have very different values.", "The cut breaks 13.4 Ge–O (2.39 Å) bonds per nm², for the two new faces together.", "The slab is bare and stoichiometric. A learned potential (PET-OMat) chose its cut and starting positions, from which r²SCAN relaxed it, with its middle held. A reconstruction may have been missed, and no other thickness was tried."], "caution": "Some of these results are doubtful; see the notes after them.", "structure": {"cell": {"a": 5.083, "c": 11.855}, "sites": [["Ge", "2b", 0, 0, 0], ["Nb", "2a", 0, 0, 0.25], ["Nb", "4c", "1/3", "2/3", 0.25], ["O", "12k", 0.3281, 0, 0.1448]], "relaxed_in": "r²SCAN", "starting_structure": "a guess, made by putting other elements into a known structure and scaling its cell", "slab": {"atoms": 40, "thickness_A": 11.9, "surface_cell": {"a": 5.08, "b": 8.8, "gamma": 90.0}}}, "values": {"surface_energy_J_per_m2": 0.08, "work_function_eV": 4.78, "tensile_surface_stress_averaged_over_directions_N_per_m": 0.1, "outer_atoms_move_out_from_slab_middle_A": {"Ge": -0.38}}, "ground_state": {"method": "r²SCAN", "program": "dft", "energy_above_hull_meV_per_atom": 294, "magnetic_order": "none"}, "notes_on_the_results": {"notes": ["The surface energy is so low that long-range dispersion forces, which r²SCAN lacks, may add much to it.", "The atoms of so soft a crystal can stay where the learned potential left them, with forces under the limit, so the outer atoms' moves are unsure."]}, "run_times": {"this_property": ["The learned potential PET-OMat, first guess at the structure, which DFT may not use (20 atoms): 8 s on 4 vCPUs (AMD EPYC).", "The learned potential PET-OMat, screening and relaxations of candidate slabs, 2 runs: 6.1 min (at most 112 atoms, 10 faces) and 9.1 min (at most 200 atoms, 4 faces) on 16 vCPUs (AMD EPYC).", "r²SCAN relaxation in a fixed cell (40 atoms, 40 k-points, cell with vacuum, 6 steps): 48 s on 16 vCPUs (AMD EPYC).", "r²SCAN single point, 2 runs (40 atoms): 48 s (77 k-points, cell with vacuum) and 71 s (462 k-points) on 16 vCPUs (AMD EPYC).", "Together these used 4.8 vCPU-hours."]}}